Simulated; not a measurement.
{"formula": "VGe2", "space_group": "I4/mmm", "property": "Bader charges", "method": {"name": "r²SCAN, with Bader's analysis of the density", "program": "our DFT code", "known_error": "In our tests on over 100 crystals, our DFT code's and VASP's mean charges of an element differed by 0.01 e in the median, and by about 0.3 e at most, in perchlorates, where our DFT code's match a calculation with all the electrons."}, "notes": ["A Bader charge is not an oxidation state: in a salt it's usually smaller, and in an alloy it also counts how the atoms share the space.", "Our own script averages the atoms' charges, and gives any maximum of the density on a bond between two like atoms of a non-metal or metalloid to those atoms.", "Electrons between the atoms, as in an electride, count as an atom's unless the density has a maximum there."], "caution": "The crystal's structure or ground state is in some doubt; see the notes after the results.", "values": {"mean_charges_e": {"V": 0.94, "Ge": -0.47}, "mean_basin_volumes_Å3": {"V": 10.6, "Ge": 16.4}}, "structure": {"cell": {"a": 3.259, "c": 8.178}, "sites": [["V", "2a", 0, 0, 0], ["Ge", "4e", 0, 0, 0.3392]], "relaxed_in": "r²SCAN", "starting_structure": "a calculated one from the Alexandria database"}, "ground_state": {"method": "r²SCAN", "program": "our DFT code", "energy_above_hull_meV_per_atom": 144, "magnetic_order": "none"}, "notes_on_the_results": {"notes": ["The remaining notes are on the crystal's structure and ground state.", "Another structure of this formula, one from the Materials Project in space group P6_222, lies 50 meV per atom below the crystal."]}, "run_times": {"this_property": ["Our DFT code, r²SCAN single point with Bader charges (3 atoms, 4,800 k-points): 17 s on 4 vCPUs (AMD EPYC)."]}}